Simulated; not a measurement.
{"title": "H₂O breaking the last Ge–Si back bond of (*Si)Ge(OH)₃, with a second H₂O as the proton's relay, on Si₀.₅Ge₀.₅(100)-(2×1), with one H on each dimer atom (after 2 H₂O), at site 3", "sort": "cleavage of the last back bond", "process": "chemical etching, by neutral molecules or atoms in a vacuum, with no ions, light or solvent", "equation": "(*Si)Ge(OH)₃ + H₂O(g) + H₂O(g) → *SiH + Ge(OH)₄(g) + H₂O(g)", "notation": "A star marks an atom that is bound to the rest of the solid, a dot a dangling bond, and (g) one molecule or atom in the gas.", "surface": "Si₀.₅Ge₀.₅(100)-(2×1), with one H on each dimer atom. On the reacting Ge atom, OH took the place of H. The surface had already been through (*Si)₂(*SiH)Ge(OH) + H₂O(g) → (*Si)₂Ge(OH)₂ + *SiH₂. Then came (*Si)₂Ge(OH)₂ + H₂O(g) → (*Si)Ge(OH)₃ + *SiH. Each earlier step gave the lowest such product that a search found, whatever its barrier.", "molecules": ["H₂O, water"], "series": [{"series": "A molecule breaks one of a surface atom's bonds (the etchant: H₂O; the surface: Si₀.₅Ge₀.₅(100)-(2×1), with one H on each dimer atom; the site: 3; the bond: to *Si (a back bond); the atom's end groups: (OH)₃; the atom's bonds to the solid: 1; the earlier steps: 2 × H₂O)", "what_changes": "the proton's relay", "here": "H₂O"}, {"series": "A molecule breaks one of a surface atom's bonds (the etchant: H₂O; the proton's relay: H₂O; the atom's end groups: (OH)₃; the atom's bonds to the solid: 1; the earlier steps: 2 × H₂O; the kind of bond: one to the solid)", "what_changes": "the surface and its site", "here": "Si₀.₅Ge₀.₅(100)-(2×1), with one H on each dimer atom; site 3; (*Si)Ge(OH)₃; bond to *Si (a back bond)"}, {"series": "A molecule breaks one of a surface atom's bonds (the etchant: H₂O; the proton's relay: H₂O; the surface: Si₀.₅Ge₀.₅(100)-(2×1), with one H on each dimer atom; the site: 3; the atom's end groups at first: (OH); the kind of bond: one to the solid; the earlier steps' gas: H₂O)", "what_changes": "the number of earlier steps on that atom, and where an atom has unlike bonds the one that breaks", "here": "2, (*Si)Ge(OH)₃, bond to *Si (a back bond)"}], "method": {"slab": "The slab was cut from the bulk crystal, with 7 atomic layers and an H-capped back. The lowest 2 layers and their H are held. For this record DFT relaxed all but the 32 held atoms of the slab's 87 (Ge₂₈Si₂₈H₂₈O₃), in a periodic cell of 11.07 by 11.07 Å at 90° (1.22 nm²) that is 27.5 Å high. The cell's sides and the held atoms' places were set beforehand, with our DFT code, another plane-wave PAW code.", "dft": "Plane-wave PAW DFT in VASP 6.6.1, with a cutoff of 500 eV, a 2×2 mesh of k-points shifted from Γ by 0.5 and 0.5 of a step, Gaussian smearing of 0.01 eV and a dipole correction. Each gas is one molecule in a box, at the same cutoff. The PAW datasets are VASP's Ge_GW, Ge_d, H_GW, O_GW_new and Si, whose projectors are applied in real space on slabs. Of an element's two, the one with the d shell as valence is for its atoms in the bonds that the search named, those that leave, those bound to N, O or F before the step, and a gas's. Structures were converged on r²SCAN+rVV10's own forces, to 0.03 eV/Å unless a doubt says otherwise, by our optimiser, in which a learned potential only chooses the next point. Each energy is then a single point from a fresh start, with its total moment held at a whole number. Where a closed shell on a slab had orbitals that polarise easily, or a narrow gap, a start with opposed moments was tried too, and a triplet if that won, if the gap was narrow or, in r²SCAN+rVV10, if one atom had filled and empty levels close together. A molecule with a small gap was tried at other total moments. Other methods began from r²SCAN+rVV10's moments, and on a slab kept an open shell's total. The lowest state is given, and that search can miss a lower one. The values in HSE06-D3(BJ), rev-vdW-DF2 and RPBE are such single points on r²SCAN+rVV10's structures, and not those methods' own minima or saddles. RPBE has no dispersion term, so can put a state that dispersion binds, as it does a large adsorbed molecule, far too high. Short launches in RPBE start each run, seed its spins, and print the charges of r²SCAN+rVV10's orbitals, which they then hold still. Their energies and forces, of which VASP can warn, aren't used. HSE06's exact exchange is on VASP's coarser grid (PRECFOCK = Fast), which by an estimate puts about 1% of such cases off by 0.02 to 0.05 eV, or over 10% of a small value.", "search": "Paths were searched with the potential PET-MAD (PET-MAD-S 1.6, learned from r²SCAN without spin), with D3(BJ) added. From 1 choice of reacting atoms it relaxed 171 poses with the bonds half made, tried to climb from 27 of them to saddles, and drove the bonds from 16 other starts, and found 6 paths, repeats included. 5 of the lowest paths were then tried in DFT. The record gives one that runs downhill from the gas if there is one, and otherwise the lowest, preferring those without side reactions. Each saddle has a negative curvature in DFT, and was followed down on both sides. A lower path, or another reaction altogether, may exist. Any barrier between the gas and the path's start wasn't searched for in DFT. Beside those counts, a second search from 33 new starts, with another learned potential, offered DFT two further paths. The path that is given came from it. The lowest product was also sought by a second search, from new starts. Adsorbed forms were then sought again, by 238 relaxations on PET-MAD, this time also keeping those in which a proton passes to a base. DFT relaxed none of the new forms.", "clusters": "A value “on a cluster” is the slab's in HSE06-D3(BJ), plus the named method's less HSE06-D3(BJ)'s on H16Ge3O5Si2, which is cut from each structure around the reacting atoms, with H on its 8 cut bonds. A gas is its own cluster. Those runs are PySCF's, all-electron and scalar-relativistic (X2C), with density fitting and no counterpoise correction. The functionals are in x2c-TZVPPall with added diffuse functions, and the VV10 and rVV10 terms are evaluated on densities that were converged without them. Whatever the cluster leaves out, such as most of a molecule's binding by dispersion, stays the hybrid's. As a test of the cut, the change from r²SCAN+rVV10 to HSE06-D3(BJ) in the barrier differs by 0.04 eV between cluster and slab, or 2% of that value. In six steps of deposition, ωB97M-V's values on a cluster lay a mean 0.07 eV (6%) from its values on the whole slab in our DFT code, mostly binding more, and 0.19 eV (25%) for one adsorption.", "zero_point_terms": "They are harmonic, from the vibrations of 18 atoms at and around the reacting bonds, with all the others held. DFT's are from central differences of 0.03 Å, which soften the turning of an X–H, so that a free H₂'s or HF's reads up to about 200i cm⁻¹. "}, "known_errors": ["Where 17 saddles from the same search were set against experiments, mostly for small molecules on silicon and metals, r²SCAN+rVV10's energy from the gas was off by 0.38 eV on average (70% of their mean size), and too low in 16. Against seven measured activation energies of eliminations from silanes, halodisilanes and germanes in the gas, r²SCAN+rVV10 with zero-point terms was off by 0.18 eV on average (8%), and missed our mark on the changes between like reactions (0.28 eV off, or about 100% of their mean size). On those molecules ωB97M-V (7%) and CCSD(T) (5%) met our marks. The highest step of one atom's removal didn't predict the measured activation energies of eight whole etches of Si and SiO₂, and missed our mark. Three of those, all by halogens or their atoms, had a stage for which no path to a stable product was found, and the other five were off by 0.8 eV on average (about 80%). These checks, and any counts of repeated searches, are from calculations in our DFT code, another code. The quickest 26 of 28 steps that were searched afresh in both codes had the same sort of outcome, though in one a search found only a part of the path. Their r²SCAN+rVV10 barriers and other energies differed by a mean 0.018 eV (under 2%), and by at most 0.05 eV but for two reaction energies (0.13 and 0.28 eV), whose searches probably found different products. The other 2 weren't compared.", "In a random 44 steps with a whole barrier, a harder search from another seed moved that by a mean 0.04 eV (3%), and lowered no highest saddle by over 0.05 eV, but in two it found only a barrier 0.3 or 0.5 eV (5 or 48%) higher. Of eight with a partial or stray path, it lowered one by 1.05 eV (75% of those barriers' mean). Of 11 with no barrier, it gave a saddle in one. ", "Energies are electronic ones, extrapolated to no smearing, with no zero-point, thermal or entropy terms and no spin–orbit coupling. They hold for this slab and coverage, and the slab's size wasn't varied for this case.", "A lower adsorbed form may still lie nearby. ", "A surface that earlier steps prepared may not be in its lowest form. ", "The earlier steps leave the group in a pit, where its neighbours' new atoms can press on it, and its leaving relieves that strain. "], "doubts": ["The alloy is one random arrangement, with each layer half Ge and every dimer Si–Ge, whereas Ge gathers at a real face.", "Some of these results are doubtful; see the notes after them."], "reacting_bonds": {"mechanism_searched": "The reacting Ge atom gains OH, and the Si atom from which it parts gains H. The proton goes by way of a second H₂O, which takes it and gives up one of its own.", "site_and_mechanism": "by a relay", "bonds_to_form": ["Ge50–O88", "O91–H89", "Si47–H92"], "bonds_to_break": ["O88–H89", "O91–H92", "Ge50–Si47"]}, "outcome": "Three saddles were found on the path.", "values": [{"quantity": "barrier", "definition": "The energy of saddle 2 less that of the adsorbed complex. It's the path's largest rise from a minimum to a later saddle. The path itself starts 0.24 eV above the latter, and no barrier between those two was calculated. Each method takes its own largest such value, among the sound states that it calculated, so in rev-vdW-DF2 and RPBE it's from the adsorbed complex to saddle 3.", "eV": {"r²SCAN+rVV10": 1.94, "HSE06-D3(BJ)": 1.96, "rev-vdW-DF2": 1.94, "RPBE": 2.02, "ωB97M-V on a cluster": 2.08}, "agreement": "The slab's 3 methods with dispersion span 0.02 eV, or 1% of r²SCAN+rVV10's value.", "zero_point_term_to_add_eV": {"r²SCAN+rVV10": -0.03}}, {"quantity": "saddle's energy from the gas", "definition": "The energy of saddle 2 less that of the reactants apart. It's negative where the saddle lies below the gas's level. Each method takes its own largest such value, among the sound states that it calculated, so in rev-vdW-DF2 and RPBE it's from the reactants apart to saddle 3.", "eV": {"r²SCAN+rVV10": 0.82, "HSE06-D3(BJ)": 0.92, "rev-vdW-DF2": 0.88, "RPBE": 1.53, "ωB97M-V on a cluster": 1.08}, "agreement": "The slab's 3 methods with dispersion agree on the sign, and span 0.10 eV, or 12% of r²SCAN+rVV10's value. RPBE, without dispersion, has the same sign as r²SCAN+rVV10.", "zero_point_term_to_add_eV": {"r²SCAN+rVV10": 0.19}}, {"quantity": "reverse barrier", "definition": "The energy of saddle 2 less that of the path's end. It's the largest such rise on the way back from the path's end. Each method takes its own largest such value, among the sound states that it calculated, so in rev-vdW-DF2 and RPBE it's from the path's end to saddle 3.", "eV": {"r²SCAN+rVV10": 1.64, "HSE06-D3(BJ)": 1.59, "rev-vdW-DF2": 1.52, "RPBE": 1.94, "ωB97M-V on a cluster": 1.88}, "agreement": "The slab's 3 methods with dispersion span 0.12 eV, or 7% of r²SCAN+rVV10's value.", "zero_point_term_to_add_eV": {"r²SCAN+rVV10": 0.08}}, {"quantity": "largest rise", "definition": "Each method's own largest rise from one state to a later one, between the reactants and the products, among the states that it calculated. In r²SCAN+rVV10 it's from the adsorbed complex to saddle 2.", "eV": {"r²SCAN+rVV10": 1.94, "HSE06-D3(BJ)": 1.96, "rev-vdW-DF2": 1.94, "RPBE": 2.02, "ωB97M-V on a cluster": 2.08}, "agreement": "The slab's 3 methods with dispersion span 0.02 eV, or 1% of r²SCAN+rVV10's value.", "zero_point_term_to_add_eV": {"r²SCAN+rVV10": -0.03}}, {"quantity": "adsorption energy", "definition": "The energy of the adsorbed complex less that of the reactants apart. It's negative where the gas binds, before it reacts. Only places near the reacting sites were searched.", "eV": {"r²SCAN+rVV10": -1.12, "HSE06-D3(BJ)": -1.04, "rev-vdW-DF2": -1.06, "RPBE": -0.49, "ωB97M-V on a cluster": -1.0}, "agreement": "The slab's 3 methods with dispersion agree on the sign, and span 0.08 eV, or 7% of r²SCAN+rVV10's value. RPBE, without dispersion, has the same sign as r²SCAN+rVV10.", "zero_point_term_to_add_eV": {"r²SCAN+rVV10": 0.22}}, {"quantity": "reaction energy", "definition": "The energy of the products apart less that of the reactants apart. It's negative where the step releases energy. The surface after was relaxed from this path's end, and may not be in its lowest form.", "eV": {"r²SCAN+rVV10": 0.14, "HSE06-D3(BJ)": 0.27, "rev-vdW-DF2": 0.23, "RPBE": -0.51, "ωB97M-V on a cluster": 0.13}, "agreement": "The slab's 3 methods with dispersion agree on the sign, and span 0.13 eV, or 93% of r²SCAN+rVV10's value. RPBE, without dispersion, has the opposite sign to r²SCAN+rVV10.", "zero_point_term_to_add_eV": {"r²SCAN+rVV10": -0.02}}, {"quantity": "reaction energy before anything leaves", "definition": "The energy of the path's end less that of the reactants apart.", "eV": {"r²SCAN+rVV10": -0.82, "HSE06-D3(BJ)": -0.68, "rev-vdW-DF2": -0.64, "RPBE": -0.42, "ωB97M-V on a cluster": -0.8}, "agreement": "The slab's 3 methods with dispersion agree on the sign, and span 0.18 eV, or 22% of r²SCAN+rVV10's value. RPBE, without dispersion, has the same sign as r²SCAN+rVV10.", "zero_point_term_to_add_eV": {"r²SCAN+rVV10": 0.12}}, {"quantity": "desorption energy of what leaves", "definition": "The energy of the products apart less that of the path's end. It includes the surface's relaxation afterwards, and no barrier to it was searched for.", "eV": {"r²SCAN+rVV10": 0.96, "HSE06-D3(BJ)": 0.95, "rev-vdW-DF2": 0.87, "RPBE": -0.09, "ωB97M-V on a cluster": 0.93}, "agreement": "The slab's 3 methods with dispersion agree on the sign, and span 0.09 eV, or 9% of r²SCAN+rVV10's value. RPBE, without dispersion, has the opposite sign to r²SCAN+rVV10.", "zero_point_term_to_add_eV": {"r²SCAN+rVV10": -0.14}}], "rate_constants": {"about": "log₁₀ of rates in s⁻¹ over one saddle at one site, by harmonic transition-state theory. Each takes its method's energies, and r²SCAN+rVV10's quantum vibrations of the atoms that the zero-point terms cover, with those under 50 cm⁻¹ raised to that. The spread is that of the methods with dispersion. It isn't the whole error, since tunnelling, other paths, anharmonic motion and the other atoms' entropy are left out. None is given where a barrier is too low for the theory, or from a molecule that the method binds by under 3kT. They haven't been checked against measurements, and aren't rates of growth or etching.", "tables": [{"of": "From the adsorbed complex over saddle 2. The molecule can desorb instead, so this doesn't rank gases by how readily they react. In rev-vdW-DF2 and RPBE another of the path's rises is larger, so there the step can be slower than this.", "rates": [{"celsius": 25, "log10_per_second": {"r²SCAN+rVV10": -20.2, "HSE06-D3(BJ)": -20.5, "rev-vdW-DF2": -19.5, "RPBE": -18.4, "ωB97M-V on a cluster": -22.6}, "spread_in_decades": 3.1}, {"celsius": 250, "log10_per_second": {"r²SCAN+rVV10": -6.3, "HSE06-D3(BJ)": -6.5, "rev-vdW-DF2": -6.0, "RPBE": -5.3, "ωB97M-V on a cluster": -7.7}, "spread_in_decades": 1.7}, {"celsius": 600, "log10_per_second": {"r²SCAN+rVV10": 1.0, "HSE06-D3(BJ)": 0.9, "rev-vdW-DF2": 1.2, "RPBE": 1.6, "ωB97M-V on a cluster": 0.2}, "spread_in_decades": 1.0}]}, {"of": "Backwards from the path's end over saddle 2. The molecule can desorb instead, so this doesn't rank gases by how readily they react. In rev-vdW-DF2 another of the path's rises is larger, so there the step can be slower than this.", "rates": [{"celsius": 25, "log10_per_second": {"r²SCAN+rVV10": -17.3, "HSE06-D3(BJ)": -16.4, "rev-vdW-DF2": -14.6, "RPBE": null, "ωB97M-V on a cluster": -21.3}, "spread_in_decades": 6.7}, {"celsius": 250, "log10_per_second": {"r²SCAN+rVV10": -4.9, "HSE06-D3(BJ)": -4.4, "rev-vdW-DF2": -3.4, "RPBE": null, "ωB97M-V on a cluster": -7.2}, "spread_in_decades": 3.8}, {"celsius": 600, "log10_per_second": {"r²SCAN+rVV10": 1.6, "HSE06-D3(BJ)": 1.9, "rev-vdW-DF2": 2.5, "RPBE": null, "ωB97M-V on a cluster": 0.2}, "spread_in_decades": 2.3}]}]}, "notes": ["Where two minima follow each other on the path, the saddle between them wasn't located. They can differ in conformation or in bonding.", "A separate search over sites and conformers found no product of this equation alone that lies more than 0.05 eV below this path's."], "states": {"about": "All of these are r²SCAN+rVV10's, unless a key names another method. An atom's number is its place in the cell, and a bonded neighbour is any atom within about 1.3 times the sum of the covalent radii, which at a saddle can be a mere contact. Energies count from the surface before the step, with any arriving gas far away. An imaginary wavenumber is from DFT's curvature along a direction that the optimiser's model gave, so its size is roughly a lower limit. Stiff vibrations are the harmonic ones above 1300 cm⁻¹, of the atoms around the reacting bonds alone. A slab's gap and edges are those of the whole thin slab at its k-points, surface states and underside included, so they aren't the material's own. Those points omit Γ, so they can overstate even the slab's gap, and serve only to compare states. Where a molecule has no bound empty level, its LUMO is a state of its box. The dipole is the whole cell's, and is positive where its positive end is on top. Bader's charges are left out where their basins were doubtful, and on a slab with covalent bonds between like atoms, where their signs can mislead. Hirshfeld's are on another scale, and are usually several times smaller. ", "in_order": [{"state": "the surface before the step", "is": "a minimum", "lengths_Å": {"Ge50–Si47": 2.39}, "stiff_vibrations_per_cm": [2132, 3692, 3779, 3783], "bonded_neighbours_Å": {"Si47": "Si55 2.35, Ge50 2.39, Ge39 2.40, Ge38 2.41", "Ge50": "O82 1.78, O85 1.79, O80 1.80, Si47 2.39"}, "hirshfeld_charges_e": {"Si47": 0.02, "Ge50": 0.44}, "gap_eV": {"r²SCAN+rVV10": 1.78, "HSE06-D3(BJ)": 2.18}, "band_edges_from_the_vacuum_eV": {"r²SCAN+rVV10": {"highest_filled": -5.0, "lowest_empty": -3.21}, "HSE06-D3(BJ)": {"highest_filled": -5.21, "lowest_empty": -3.03}}, "dipole_e_Å": 0.05}, {"state": "the first arriving gas", "is": "a molecule of H₂O", "lengths_Å": {"O88–H89": 0.96}, "stiff_vibrations_per_cm": [1629, 3778, 3882], "bonded_neighbours_Å": {"O88": "H89 0.96, H90 0.96", "H89": "O88 0.96"}, "hirshfeld_charges_e": {"O88": -0.31, "H89": 0.15}, "homo_lumo_gap_eV": {"r²SCAN+rVV10": 7.19, "HSE06-D3(BJ)": 7.95}}, {"state": "the second arriving gas", "is": "a molecule of H₂O", "lengths_Å": {"O91–H92": 0.96}, "stiff_vibrations_per_cm": [1629, 3778, 3882], "bonded_neighbours_Å": {"O91": "H92 0.96, H93 0.96", "H92": "O91 0.96"}, "hirshfeld_charges_e": {"O91": -0.31, "H92": 0.15}, "homo_lumo_gap_eV": {"r²SCAN+rVV10": 7.19, "HSE06-D3(BJ)": 7.95}}, {"state": "the adsorbed complex", "is": "a minimum off the path, the lowest that was found with the gas whole, which may lie at another site", "energy_eV": -1.12, "lengths_Å": {"O91–H89": 1.69, "O88–H89": 0.99, "O91–H92": 0.99, "H92–O80": 1.73, "O88–H87": 1.85}, "bonded_neighbours_Å": {"O80": "H81 0.97, Ge50 1.83", "H87": "O85 0.98", "O88": "H90 0.96, H89 0.99", "H89": "O88 0.99", "O91": "H93 0.96, H92 0.99", "H92": "O91 0.99"}, "hirshfeld_charges_e": {"O80": -0.27, "H87": 0.11, "O88": -0.24, "H89": 0.11, "O91": -0.26, "H92": 0.11}, "gap_eV": {"r²SCAN+rVV10": 1.79, "HSE06-D3(BJ)": 2.18}, "dipole_e_Å": 0.1}, {"state": "the path's start", "is": "a minimum", "energy_eV": -0.87, "lengths_Å": {"Ge50–O88": 3.48, "O91–H89": 2.0, "Si47–H92": 4.26, "O88–H89": 0.97, "O91–H92": 0.98, "Ge50–Si47": 2.39}}, {"state": "saddle 1", "is": "a saddle", "energy_eV": -0.24, "lengths_Å": {"Ge50–O88": 2.27, "O91–H89": 1.73, "Si47–H92": 4.1, "O88–H89": 0.99, "O91–H92": 0.98, "Ge50–Si47": 2.43}, "angles_deg": {"H89–O88–Ge50": 110, "Si47–Ge50–O88": 137, "O88–H89–O91": 155, "H92–O91–H89": 86, "O91–H92–Si47": 131, "Ge50–Si47–H92": 48}, "bonded_neighbours_Å": {"Si47": "Si55 2.35, Ge39 2.40, Ge38 2.41, Ge50 2.43", "Ge50": "O85 1.78, O82 1.84, O80 1.86, O88 2.27, Si47 2.43", "O88": "H90 0.97, H89 0.99, Ge50 2.27", "H89": "O88 0.99", "O91": "H93 0.96, H92 0.98", "H92": "O91 0.98"}, "hirshfeld_charges_e": {"Si47": 0.01, "Ge50": 0.46, "O88": -0.23, "H89": 0.12, "O91": -0.26, "H92": 0.11}, "gap_eV": {"r²SCAN+rVV10": 1.77, "HSE06-D3(BJ)": 2.17}, "dipole_e_Å": -0.02}, {"state": "intermediate 1", "is": "a minimum", "energy_eV": -0.27, "lengths_Å": {"Ge50–O88": 2.06, "O91–H89": 1.59, "Si47–H92": 4.12, "O88–H89": 1.01, "O91–H92": 0.99, "Ge50–Si47": 2.43}}, {"state": "saddle 2", "is": "a saddle", "energy_eV": 0.82, "lengths_Å": {"Ge50–O88": 1.92, "O91–H89": 1.48, "Si47–H92": 4.51, "O88–H89": 1.04, "O91–H92": 0.97, "Ge50–Si47": 3.18}, "angles_deg": {"H89–O88–Ge50": 113, "Si47–Ge50–O88": 94, "O88–H89–O91": 178, "H92–O91–H89": 106, "O91–H92–Si47": 98, "Ge50–Si47–H92": 53}, "bonded_neighbours_Å": {"Si47": "Si55 2.35, Ge38 2.44, Ge39 2.45", "Ge50": "O85 1.75, O82 1.76, O80 1.78, O88 1.92", "O88": "H90 0.99, H89 1.04, Ge50 1.92", "H89": "O88 1.04", "O91": "H93 0.97, H92 0.97", "H92": "O91 0.97"}, "hirshfeld_charges_e": {"Si47": -0.08, "Ge50": 0.58, "O88": -0.17, "H89": 0.12, "O91": -0.2, "H92": 0.15}, "gap_eV": {"r²SCAN+rVV10": 1.57, "HSE06-D3(BJ)": 1.97}, "dipole_e_Å": 0.01}, {"state": "intermediate 2", "is": "a minimum", "energy_eV": 0.68, "lengths_Å": {"Ge50–O88": 1.88, "O91–H89": 1.41, "Si47–H92": 4.27, "O88–H89": 1.07, "O91–H92": 0.98, "Ge50–Si47": 3.82}}, {"state": "intermediate 3", "is": "a minimum", "energy_eV": 0.7, "lengths_Å": {"Ge50–O88": 1.87, "O91–H89": 1.33, "Si47–H92": 4.19, "O88–H89": 1.11, "O91–H92": 0.98, "Ge50–Si47": 3.97}}, {"state": "saddle 3", "is": "a saddle", "energy_eV": 0.8, "lengths_Å": {"Ge50–O88": 1.83, "O91–H89": 1.11, "Si47–H92": 2.75, "O88–H89": 1.35, "O91–H92": 0.99, "Ge50–Si47": 4.33}, "angles_deg": {"H89–O88–Ge50": 106, "Si47–Ge50–O88": 84, "O88–H89–O91": 172, "H92–O91–H89": 105, "O91–H92–Si47": 127, "Ge50–Si47–H92": 47}, "bonded_neighbours_Å": {"Si47": "Si55 2.35, Ge38 2.41, Ge39 2.43", "Ge50": "O85 1.74, O80 1.74, O82 1.75, O88 1.83", "O88": "H90 0.97, Ge50 1.83", "H89": "O91 1.11", "O91": "H92 0.99, H93 1.00, H89 1.11", "H92": "O91 0.99"}, "hirshfeld_charges_e": {"Si47": -0.1, "Ge50": 0.64, "O88": -0.22, "H89": 0.13, "O91": -0.1, "H92": 0.15}, "gap_eV": {"r²SCAN+rVV10": 1.53, "HSE06-D3(BJ)": 1.93}, "dipole_e_Å": 0.38}, {"state": "the path's end", "is": "a minimum", "energy_eV": -0.82, "lengths_Å": {"Ge50–O88": 1.78, "O91–H89": 0.97, "Si47–H92": 1.48, "O88–H89": 1.94, "O91–H92": 2.68, "Ge50–Si47": 6.47}, "bonded_neighbours_Å": {"Si47": "H92 1.48, Si55 2.33, Ge38 2.38, Ge39 2.39", "Ge50": "O80 1.75, O82 1.75, O85 1.76, O88 1.78", "O88": "H90 0.96, Ge50 1.78", "H89": "O91 0.97", "O91": "H93 0.96, H89 0.97", "H92": "Si47 1.48"}, "hirshfeld_charges_e": {"Si47": 0.06, "Ge50": 0.62, "O88": -0.29, "H89": 0.13, "O91": -0.24, "H92": -0.07}, "gap_eV": {"r²SCAN+rVV10": 1.8, "HSE06-D3(BJ)": 2.2}, "dipole_e_Å": 0.12}, {"state": "the surface after the step", "is": "a minimum", "lengths_Å": {"Si47–H92": 1.49}, "stiff_vibrations_per_cm": [2158, 2194], "bonded_neighbours_Å": {"Si47": "H92 1.49, Si55 2.33, Ge38 2.38, Ge39 2.40", "H92": "Si47 1.49"}, "hirshfeld_charges_e": {"Si47": 0.06, "H92": -0.07}, "gap_eV": {"r²SCAN+rVV10": 1.81, "HSE06-D3(BJ)": 2.2}, "band_edges_from_the_vacuum_eV": {"r²SCAN+rVV10": {"highest_filled": -5.07, "lowest_empty": -3.26}, "HSE06-D3(BJ)": {"highest_filled": -5.28, "lowest_empty": -3.08}}, "dipole_e_Å": 0.01}, {"state": "the first leaving gas", "is": "a molecule of GeH₄O₄", "lengths_Å": {"Ge50–O88": 1.76}, "stiff_vibrations_per_cm": [3796, 3802, 3807, 3808], "bonded_neighbours_Å": {"Ge50": "O82 1.76, O80 1.76, O85 1.76, O88 1.76", "O88": "H90 0.96, Ge50 1.76"}, "hirshfeld_charges_e": {"Ge50": 0.63, "O88": -0.32}, "homo_lumo_gap_eV": {"r²SCAN+rVV10": 6.61, "HSE06-D3(BJ)": 7.59}}, {"state": "the second leaving gas", "is": "a molecule of H₂O", "lengths_Å": {"O91–H89": 0.96}, "stiff_vibrations_per_cm": [1637, 3782, 3885], "bonded_neighbours_Å": {"H89": "O91 0.96", "O91": "H93 0.96, H89 0.96"}, "hirshfeld_charges_e": {"H89": 0.15, "O91": -0.31}, "homo_lumo_gap_eV": {"r²SCAN+rVV10": 7.2, "HSE06-D3(BJ)": 7.96}}]}, "structures": {"about": "Positions in Å of the reacting groups and the atoms that hold them, with the vacuum along +z. The minima and saddles are r²SCAN+rVV10's. The slab is periodic in its plane, so two bonded atoms may be printed a cell apart.", "the path's start": "Ge38 10.95 8.26 12.51; Ge39 8.34 11.13 12.61; Si47 9.79 9.79 13.97; Ge50 8.52 9.35 15.95; Si55 11.67 10.70 15.05; O80 8.40 10.90 16.88; H81 9.27 11.30 17.01; O82 9.28 8.18 17.05; H84 8.84 8.30 17.93; O85 6.77 9.01 15.89; H87 6.32 9.62 16.49; O88 8.42 9.27 19.42; H89 9.37 9.38 19.61; H90 8.21 10.06 18.92; O91 11.16 9.40 18.72; H92 10.79 8.85 18.00; H93 12.04 9.05 18.90", "saddle 1": "Ge38 10.94 8.27 12.54; Ge39 8.35 11.12 12.63; Si47 9.77 9.76 14.03; Ge50 8.60 9.36 16.12; Si55 11.67 10.69 15.04; O80 8.33 11.16 16.50; H81 9.04 11.70 16.14; O82 9.42 7.75 16.50; H84 8.88 7.30 17.17; O85 6.91 8.86 16.34; H87 6.39 9.63 16.59; O88 9.07 9.57 18.34; H89 10.00 9.29 18.51; H90 9.01 10.52 18.44; O91 11.40 8.29 18.29; H92 10.94 7.93 17.50; H93 12.27 8.57 17.98", "saddle 2": "Ge38 10.93 8.34 12.55; Ge39 8.41 11.03 12.71; Si47 9.68 9.59 14.23; Ge50 8.53 9.55 17.19; Si55 11.64 10.66 14.97; O80 8.28 11.22 16.65; H81 8.59 11.35 15.74; O82 8.54 7.79 17.00; H84 8.75 7.60 16.08; O85 7.47 9.59 18.59; H87 7.21 10.50 18.78; O88 10.25 9.78 18.01; H89 10.80 8.90 18.07; H90 10.78 10.41 17.46; O91 11.57 7.63 18.12; H92 11.03 6.97 17.64; H93 12.39 7.71 17.61", "saddle 3": "Ge38 10.94 8.34 12.50; Ge39 8.41 11.04 12.68; Si47 9.66 9.55 14.14; Ge50 6.85 8.71 17.33; Si55 11.58 10.64 14.95; O80 6.82 9.39 15.73; H81 7.72 9.31 15.29; O82 7.82 7.27 17.58; H84 7.46 6.50 17.11; O85 5.27 8.67 18.04; H87 4.59 8.94 17.41; O88 7.96 9.76 18.33; H89 9.21 9.47 17.93; H90 7.74 10.70 18.25; O91 10.18 9.12 17.52; H92 9.95 8.60 16.71; H93 10.68 9.90 17.16", "the path's end": "Ge38 11.00 8.30 12.42; Ge39 8.34 11.08 12.61; Si47 9.82 9.72 13.92; Ge50 5.09 8.39 18.13; Si55 11.61 10.65 15.08; O80 5.71 8.39 16.49; H81 6.53 8.94 16.47; O82 4.23 6.88 18.40; H84 4.58 6.19 17.83; O85 4.03 9.70 18.63; H87 3.14 9.57 18.28; O88 6.52 8.63 19.16; H89 7.72 9.65 18.03; H90 6.27 8.90 20.05; O91 7.96 9.90 17.12; H92 9.05 8.90 14.88; H93 7.86 10.85 17.08"}, "notes_on_the_results": {"doubts": ["Another proposed path, which might be lower, came to nothing in DFT. The path has a hump, at which no saddle was found."]}, "run_times": ["relaxations with the learned potential PET-MAD and D3(BJ), 2 runs (81 to 87 atoms): 56 to 806 s each on 8 vCPUs (AMD EPYC).", "search for the lowest product with the learned potential PET-MAD and D3(BJ), 4 runs (84 to 93 atoms): 147 to 576 s each on 16 vCPUs (AMD EPYC).", "search for the step's paths with the learned potential PET-MAD and D3(BJ) (93 atoms): 7,273 s on 16 vCPUs (AMD EPYC).", "starts for a second search with the learned potential PET-MAD and D3(BJ) (93 atoms): 270 s on 8 vCPUs (AMD EPYC).", "searches for saddles and their ends with a learned potential, and not DFT (93 atoms): 240 s on one shared H100.", "single points on a second search's paths with the learned potential PET-MAD and D3(BJ) (93 atoms): 368 s on 4 vCPUs (AMD EPYC).", "first guesses at the step's saddles with the learned potential PET-MAD and D3(BJ) (90 atoms): 345 s on 16 vCPUs (AMD EPYC).", "relaxations with a learned potential, and not DFT (81 atoms): 14 s on one shared H100.", "checks of the proposed structures with the learned potential PET-MAD and D3(BJ) (90 atoms): 62 s on 8 vCPUs (Intel Xeon).", "search for adsorbed complexes with the learned potential PET-MAD and D3(BJ), 2 runs (93 atoms): 665 to 845 s each on 16 vCPUs (AMD EPYC).", "single points of a molecule or a capped cluster in HSE06-D3(BJ), ωB97M-V, r²SCAN+rVV10, in a triple-zeta basis, in PySCF, 5 runs (3 to 20 atoms): 12 to 232 s each on 8 vCPUs (AMD EPYC, Intel Xeon).", "single points of a molecule or a capped cluster in HSE06-D3(BJ), ωB97M-V, r²SCAN+rVV10, in a triple-zeta basis, in PySCF, 5 runs (26 atoms): 169 to 249 s each on 16 vCPUs (AMD EPYC, Intel Xeon)."]}